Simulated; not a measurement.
{"formula": "Sr2PtZn2", "space_group": "C2/m", "property": "Bader charges", "method": {"name": "r²SCAN, with Bader's analysis of the density", "program": "our DFT code", "known_error": "In our tests on over 100 crystals, our DFT code's and VASP's mean charges of an element differed by 0.01 e in the median, and by about 0.3 e at most, in perchlorates, where our DFT code's match a calculation with all the electrons."}, "notes": ["Sites are numbered by element in the order of the structure's list, and are given only where an element's atoms differ by 0.05 e or more.", "A Bader charge is not an oxidation state: in a salt it's usually smaller, and in an alloy it also counts how the atoms share the space.", "Our own script averages the atoms' charges, and gives any maximum of the density on a bond between two like atoms of a non-metal or metalloid to those atoms.", "Electrons between the atoms, as in an electride, count as an atom's unless the density has a maximum there.", "The values leave out spin–orbit coupling."], "structure": {"cell": {"a": 11.396, "b": 4.412, "c": 11.361, "beta": 115.13}, "sites": [["Sr", "4i", -0.0002, 0, 0.1609], ["Sr", "4i", 0.1972, 0, 0.6228], ["Pt", "4i", 0.2939, 0, 0.1688], ["Zn", "4i", 0.3125, 0, 0.945], ["Zn", "4i", 0.4965, 0, 0.6152]], "relaxed_in": "r²SCAN", "starting_structure": "a calculated one from the Alexandria database"}, "values": {"mean_charges_e": {"Sr": 1.3, "Pt": -1.62, "Zn": -0.49}, "charges_of_unlike_sites_e": {"Sr1": 1.33, "Sr2": 1.27, "Zn1": -0.1, "Zn2": -0.88}, "mean_basin_volumes_Å3": {"Sr": 21.7, "Pt": 31.9, "Zn": 27.0}}, "ground_state": {"method": "r²SCAN", "program": "our DFT code", "energy_above_hull_meV_per_atom": 11, "magnetic_order": "none"}, "run_times": {"this_property": ["Our DFT code, r²SCAN single point with Bader charges (10 atoms, 400 k-points): 19 s on 16 vCPUs (AMD EPYC)."]}}